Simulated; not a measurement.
{"formula": "BiAu3O6", "space_group": "C2/m", "property": "spin–orbit splittings at the band edges", "method": {"name": "r²SCAN with spin–orbit coupling", "program": "dft", "known_error": "In our tests on 11 semiconductors with no atom heavier than tellurium, r²SCAN's split-off energies were typically 5% under the measured ones (in Carrier and Wei, arXiv:cond-mat/0403409), while its gaps are usually too narrow, and its spin splittings have had only one test against measurement (Sakano et al., arXiv:1205.3005)."}, "notes": ["The bands, and so the gap, were made self-consistent with spin–orbit coupling, with no atom moved.", "The crystal has an inversion, which with time reversal keeps every level twofold, so no band's spins are split.", "Coordinates of k are in the reciprocal axes of the conventional cell."], "caution": "The crystal's structure or ground state is in some doubt; see the notes after the results.", "structure": {"cell": {"a": 10.255, "b": 6.961, "c": 4.102, "beta": 94.91}, "sites": [["Bi", "2a", 0, 0, 0], ["Au", "2b", 0, 0.5, 0], ["Au", "4f", 0.25, 0.25, 0.5], ["O", "4i", 0.1521, 0, 0.555], ["O", "8j", 0.1233, 0.286, 0.1115]], "relaxed_in": "r²SCAN", "starting_structure": "a guess, made by putting other elements into another crystal's structure, and relaxing or resizing it with learned potentials"}, "values": {"r²SCAN_gap_without_the_coupling_eV": 0.4, "r²SCAN_gap_with_the_coupling_eV": 0.41, "valence_top_at": "zone-boundary point k = (1, 0, −0.5)", "conduction_bottom_at": "zone-boundary point k = (0, 0, 0.5)", "valence_spin_splitting_meV": 0, "valence_spin_splitting_coefficient_α_eV_Å": 0, "conduction_spin_splitting_meV": 0, "conduction_spin_splitting_coefficient_α_eV_Å": 0}, "ground_state": {"method": "r²SCAN", "program": "dft", "energy_above_hull_meV_per_atom": 0, "magnetic_order": "none"}, "notes_on_the_results": {"notes": ["Without the coupling, neither edge is a threefold level that lies clear of the other bands, so no split-off energy is given.", "The remaining notes are on the crystal's structure and ground state.", "The crystal's relaxation began in space group P-1 with 10 atoms in the primitive cell, and ended within 0.03 Å of the higher symmetry of space group C2/m.", "In r²SCAN, a gap as narrow as this crystal's is often half the real one, or less."]}, "run_times": {"this_property": ["r²SCAN+SOC single point with band energies (10 atoms, 112 k-points, with a search for the band edges over many further k-points): 20 s on 16 vCPUs (AMD EPYC)."]}}